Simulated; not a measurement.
{"material": "amorphous SiO₂/largely crystalline HfO₂ with an oxide layer of 50% Ca and 50% Po", "family": "dipole layers between amorphous silica and largely crystalline hafnia", "design": {"dopant": "Ca", "codopant": "Po", "share": 50}, "added_cations_1e14_per_cm2": {"Ca": 3.63, "Po": 3.63}, "method": "Learned potentials made this structure. NEP89 quenched the two films, and PET-MAD relaxed them, and then, with every mass set to 25 u, melted the middle of the stack at 5000 K, held it at 3200 K for 4.5 ps, cooled it to 1400 K in 9 ps and then to 100 K, and relaxed it. r²SCAN at 500 eV (PAW, Γ point, dipole correction) then relaxed it for up to 12 steps, towards 0.12 eV/Å. Atoms tagged 0 stayed where the potentials put them, and those tagged 2 moved as one body. The undoped stacks' and crystalline oxides' values were calculated beforehand in the DFT code, with the same PAW files. A threshold shift is the vacuum step of a blank, which is the same stack with a layer of HfO₂, less this stack's.", "check_against_measurements": "This method missed its check: for six elements, differences between mean shifts were 0.32 V off, where 0.25 was allowed and predicting no change gives 0.44. That supports a large change's direction, and not its size. The other quantities are unchecked. No measured shift was compared for Ca. No measured shift was compared for Po.", "limits": "There is no silicon channel, gate metal or fixed charge, and the layer was put at the interface by hand. The potentials have no explicit long-range electrostatics. PET-MAD's energies favour large dipoles more than r²SCAN's do, so it probably exaggerates differences between layers. The slab's free faces can set its gap. The melt's height is fixed by an assumed volume for each oxide, which the added thickness mostly repeats.", "note": "This is one small glass. Its step scatters from glass to glass by 0.6 to 1.2 V, depending on the layer, so only the mean of many is a prediction. A state's shares are as the DFT code divides it among the atoms, and another division would give other shares.", "zero_of_the_shifts": "The blank only adds HfO₂ to HfO₂, which should shift nothing, yet its vacuum step lies 0.26 ± 0.05 V from that of the stack with no layer, for an unknown cause. So the zero of these shifts is unsure by about that much, and those from the blank were mostly more negative than the measured ones.", "threshold_shift_of_all_cells_V": {"mean": -0.968, "standard_error": 0.074, "cells": 127, "mean_from_the_stack_with_no_layer": -0.707}, "r2SCAN": {"vacuum_step_hafnia_less_silica_eV": -1.229, "slab_gap_eV": 2.992, "highest_filled_state_shares": {"Si": 0.05, "O": 0.94, "Hf": 0.0, "Po": 0.0, "Ca": 0.01}, "lowest_empty_state_shares": {"Si": 0.01, "O": 0.49, "Hf": 0.06, "Po": 0.43, "Ca": 0.01}, "threshold_shift_V": -0.55, "largest_force_left_eV_per_angstrom": 1.048, "dopants": {"Ca": {"effective_coordination_number": 5.71, "oxygen_bond_angstrom": 2.403, "share_of_its_oxygens_on_Si": 0.64, "share_of_its_oxygens_on_Hf": 0.55}, "Po": {"effective_coordination_number": 4.83, "oxygen_bond_angstrom": 2.186, "share_of_its_oxygens_on_Si": 0.41, "share_of_its_oxygens_on_Hf": 0.59}}, "Si_O_Si_bridges": 42, "oxygens_on_one_Si": 13, "O_O_bonds": 0}, "structure_from_the_learned_potentials": {"cell_angstrom": [10.5, 10.5, 29.0], "elements": "Si O O Si O O O O O O O O O O Si O O O O Si O Si O Si O O O Si O O Si O Si Si O O O O O Si O O Si Si Si Si Si O O O O O O Si Si O O O Si Si Si Si O O O O O O Si Si O O O O O Hf O O Hf Hf O O O Hf Hf O Hf O Hf O O Hf O O O O O O O O O O Hf Hf O Hf O Hf Hf Hf O O Hf O O O O O O O O Hf O O O O O O Hf O O Hf O Hf Hf O Hf O Hf Hf Hf O O O Po O Ca O Ca O Ca O O O O O O Ca Po O Po O Po O", "tags": "01100000110010110111111101010010011001101110101111100110110000110000011012222112121222122211122222122121112111112111221112112121122211112221212211111111111111111111", "positions_angstrom": [[5.218, 5.362, 7.97], [1.053, 8.708, 12.379], [8.063, 3.648, 9.204], [4.324, 3.213, 6.081], [1.137, 1.319, 5.896], [6.629, 0.207, 6.099], [0.399, 10.289, 8.051], [4.559, 6.758, 7.411], [2.62, 5.074, 9.349], [4.177, 1.725, 11.646], [2.836, 3.386, 5.439], [2.194, 7.564, 6.626], [0.964, 8.261, 9.834], [7.838, 1.337, 8.216], [1.677, 3.85, 9.144], [6.357, 7.496, 10.872], [4.456, 1.588, 6.209], [9.173, 9.461, 9.873], [6.865, 5.13, 11.952], [5.687, 2.324, 14.396], [5.669, 5.392, 9.536], [4.088, 10.114, 9.304], [2.869, 0.626, 9.616], [5.777, 0.976, 11.551], [0.028, 6.51, 5.478], [9.677, 10.463, 12.382], [10.154, 7.907, 7.632], [0.765, 10.215, 12.775], [5.563, 3.87, 5.204], [4.366, 4.037, 7.503], [0.89, 3.583, 14.887], [4.326, 9.26, 6.258], [7.028, 4.199, 5.906], [9.16, 4.822, 9.04], [4.427, 1.704, 15.224], [3.38, 8.829, 8.623], [7.637, 2.713, 6.115], [4.905, 10.036, 10.743], [6.13, 1.333, 13.164], [1.472, 2.885, 6.175], [6.345, 2.017, 10.39], [7.16, 10.385, 11.485], [5.939, 5.212, 13.317], [0.607, 7.782, 6.308], [1.51, 7.638, 11.241], [0.201, 0.11, 6.429], [8.704, 10.477, 11.074], [8.367, 5.98, 9.89], [1.466, 2.876, 16.266], [0.866, 0.057, 14.351], [8.706, 9.771, 18.001], [1.792, 2.91, 7.767], [9.182, 0.542, 6.118], [6.836, 5.991, 10.538], [7.738, 2.142, 9.59], [9.522, 5.233, 7.528], [3.317, 9.748, 13.2], [2.004, 2.894, 10.528], [10.381, 8.952, 8.864], [7.81, 1.194, 6.614], [5.103, 0.162, 6.651], [3.623, 8.076, 7.197], [0.06, 4.157, 9.603], [8.939, 1.562, 10.567], [5.194, 0.178, 8.258], [0.514, 9.245, 5.594], [6.644, 5.122, 7.201], [0.252, 3.848, 5.702], [9.777, 5.136, 5.94], [2.742, 1.488, 10.972], [0.44, 5.067, 15.518], [8.309, 4.967, 5.219], [1.855, 4.833, 17.91], [5.459, 8.465, 21.971], [5.46, 5.746, 21.786], [1.962, 7.001, 23.368], [1.961, 5.747, 21.786], [0.402, 10.488, 16.939], [8.952, 5.927, 19.654], [5.457, 1.745, 23.36], [7.095, 7.033, 19.765], [3.707, 0.452, 23.724], [3.749, 1.661, 18.969], [7.208, 9.583, 22.257], [0.209, 4.338, 22.274], [1.956, 3.22, 21.978], [3.721, 8.421, 18.563], [7.206, 2.892, 23.794], [8.956, 1.745, 23.362], [8.959, 3.224, 21.981], [8.887, 4.633, 17.877], [1.963, 6.326, 16.377], [5.239, 7.042, 17.946], [7.208, 8.147, 23.79], [1.952, 0.497, 21.773], [8.963, 5.752, 21.792], [8.956, 0.498, 21.773], [1.961, 8.467, 21.97], [3.78, 9.841, 20.194], [0.207, 2.892, 23.795], [5.457, 0.494, 21.772], [6.806, 1.791, 18.704], [3.709, 4.335, 22.267], [2.09, 0.669, 19.627], [0.156, 4.545, 19.976], [5.456, 5.608, 19.602], [3.71, 8.149, 23.789], [1.951, 5.902, 19.732], [7.298, 3.254, 17.453], [5.271, 7.005, 15.855], [0.365, 7.658, 16.28], [6.619, 5.875, 14.628], [5.46, 6.999, 23.369], [5.42, 9.663, 18.197], [3.735, 7.063, 19.994], [1.642, 3.755, 13.48], [7.206, 0.451, 23.729], [3.712, 5.704, 23.741], [7.257, 9.972, 20.112], [0.095, 9.964, 20.011], [3.378, 8.052, 16.296], [3.71, 9.584, 22.253], [7.239, 4.559, 20.164], [4.636, 6.162, 12.941], [7.21, 5.704, 23.747], [0.226, 7.109, 19.846], [8.96, 8.47, 21.979], [0.773, 2.055, 19.127], [0.251, 3.523, 17.956], [5.459, 3.219, 21.975], [0.217, 5.705, 23.75], [1.956, 1.745, 23.361], [9.236, 2.223, 17.164], [5.375, 0.63, 19.582], [7.145, 8.355, 18.262], [9.0, 7.312, 18.127], [0.211, 9.586, 22.255], [0.204, 0.45, 23.73], [8.962, 7.002, 23.375], [0.227, 8.584, 18.071], [7.209, 4.338, 22.272], [5.254, 8.79, 14.775], [3.707, 2.893, 23.79], [0.214, 8.148, 23.788], [4.858, 8.23, 12.208], [2.102, 9.676, 18.356], [8.938, 6.411, 16.018], [3.203, 7.638, 11.177], [0.084, 2.91, 12.009], [3.747, 5.525, 15.876], [3.695, 3.383, 17.062], [7.123, 7.723, 16.399], [6.8, 2.671, 15.587], [3.707, 4.564, 20.133], [5.708, 4.354, 17.903], [5.342, 3.748, 13.657], [2.006, 7.253, 18.179], [2.909, 5.006, 11.717], [9.707, 0.752, 15.584], [10.094, 2.604, 14.473], [3.614, 10.011, 15.132], [1.515, 0.908, 11.908], [8.912, 0.685, 19.491], [1.084, 6.18, 11.643]]}, "structure_after_r2SCAN": {"cell_angstrom": [10.5, 10.5, 29.0], "elements": "Si O O Si O O O O O O O O O O Si O O O O Si O Si O Si O O O Si O O Si O Si Si O O O O O Si O O Si Si Si Si Si O O O O O O Si Si O O O Si Si Si Si O O O O O O Si Si O O O O O Hf O O Hf Hf O O O Hf Hf O Hf O Hf O O Hf O O O O O O O O O O Hf Hf O Hf O Hf Hf Hf O O Hf O O O O O O O O Hf O O O O O O Hf O O Hf O Hf Hf O Hf O Hf Hf Hf O O O Po O Ca O Ca O Ca O O O O O O Ca Po O Po O Po O", "tags": "01100000110010110111111101010010011001101110101111100110110000110000011012222112121222122211122222122121112111112111221112112121122211112221212211111111111111111111", "positions_angstrom": [[5.218, 5.362, 7.97], [1.018, 8.615, 12.375], [8.079, 3.651, 9.252], [4.324, 3.213, 6.081], [1.137, 1.319, 5.896], [6.629, 0.207, 6.099], [0.399, 10.289, 8.051], [4.559, 6.758, 7.411], [2.612, 5.094, 9.326], [4.134, 1.706, 11.57], [2.836, 3.386, 5.439], [2.194, 7.564, 6.626], [0.954, 8.241, 9.836], [7.838, 1.337, 8.216], [1.688, 3.859, 9.114], [6.466, 7.495, 10.868], [4.456, 1.588, 6.209], [9.143, 9.43, 9.821], [6.966, 5.043, 11.797], [5.654, 2.269, 14.214], [5.676, 5.42, 9.524], [4.049, 10.146, 9.25], [2.831, 0.646, 9.533], [5.728, 0.944, 11.448], [0.028, 6.51, 5.478], [9.626, 10.343, 12.335], [10.154, 7.907, 7.632], [0.74, 10.153, 12.693], [5.563, 3.87, 5.204], [4.366, 4.037, 7.503], [0.833, 3.413, 14.496], [4.326, 9.26, 6.258], [7.028, 4.199, 5.906], [9.176, 4.815, 9.025], [4.345, 1.693, 14.984], [3.38, 8.829, 8.623], [7.637, 2.713, 6.115], [4.87, 10.052, 10.667], [6.093, 1.205, 13.055], [1.472, 2.885, 6.175], [6.312, 2.03, 10.344], [7.114, 10.339, 11.364], [6.078, 5.056, 13.16], [0.607, 7.782, 6.308], [1.453, 7.54, 11.23], [0.201, 0.11, 6.429], [8.667, 10.424, 11.023], [8.418, 6.019, 9.818], [1.385, 2.686, 15.856], [0.836, 0.022, 14.268], [8.012, 10.162, 16.955], [1.792, 2.91, 7.767], [9.182, 0.542, 6.118], [6.896, 6.009, 10.459], [7.725, 2.137, 9.582], [9.522, 5.233, 7.528], [3.264, 9.794, 12.932], [2.005, 2.888, 10.459], [10.381, 8.952, 8.864], [7.81, 1.194, 6.614], [5.103, 0.162, 6.651], [3.623, 8.076, 7.197], [0.07, 4.14, 9.57], [8.91, 1.52, 10.553], [5.194, 0.178, 8.258], [0.514, 9.245, 5.594], [6.644, 5.122, 7.201], [0.252, 3.848, 5.702], [9.777, 5.136, 5.94], [2.693, 1.472, 10.917], [0.414, 4.915, 15.075], [8.309, 4.967, 5.219], [1.845, 4.762, 17.31], [5.453, 8.338, 21.284], [5.454, 5.619, 21.099], [1.956, 6.874, 22.681], [1.955, 5.62, 21.099], [0.018, 10.45, 16.85], [8.931, 6.008, 19.022], [5.451, 1.618, 22.673], [7.082, 6.969, 19.09], [3.701, 0.325, 23.037], [3.733, 1.578, 18.367], [7.202, 9.456, 21.57], [0.203, 4.211, 21.587], [1.95, 3.093, 21.291], [3.73, 8.364, 17.935], [7.2, 2.765, 23.107], [8.95, 1.618, 22.675], [8.953, 3.096, 21.294], [8.914, 4.783, 17.288], [1.958, 6.227, 15.762], [5.246, 7.047, 17.316], [7.202, 8.02, 23.103], [1.946, 0.37, 21.086], [8.957, 5.624, 21.105], [8.95, 0.371, 21.086], [1.955, 8.34, 21.283], [3.738, 9.735, 19.522], [0.201, 2.765, 23.108], [5.451, 0.367, 21.085], [6.826, 1.835, 18.383], [3.703, 4.208, 21.58], [2.049, 0.578, 18.955], [0.149, 4.485, 19.355], [5.437, 5.618, 18.962], [3.704, 8.022, 23.102], [2.024, 5.789, 19.098], [7.267, 3.393, 17.21], [5.278, 6.902, 15.24], [0.396, 7.588, 15.704], [6.843, 5.514, 14.491], [5.454, 6.872, 22.682], [5.3, 9.675, 17.471], [3.765, 6.984, 19.38], [1.691, 3.562, 13.16], [7.2, 0.324, 23.042], [3.706, 5.577, 23.054], [7.233, 9.783, 19.394], [0.124, 9.799, 19.325], [3.364, 7.952, 15.614], [3.704, 9.456, 21.566], [7.262, 4.447, 19.378], [4.9, 6.233, 13.033], [7.204, 5.577, 23.06], [0.273, 7.013, 19.199], [8.954, 8.343, 21.292], [0.749, 1.995, 18.589], [0.217, 3.517, 17.476], [5.453, 3.092, 21.288], [0.211, 5.577, 23.063], [1.95, 1.618, 22.674], [9.154, 2.253, 16.769], [5.368, 0.554, 18.948], [7.064, 8.393, 17.566], [9.0, 7.61, 17.602], [0.205, 9.458, 21.568], [0.198, 0.323, 23.043], [8.956, 6.875, 22.688], [0.367, 8.458, 17.53], [7.203, 4.21, 21.585], [5.28, 8.823, 14.314], [3.701, 2.766, 23.103], [0.208, 8.021, 23.101], [4.846, 8.252, 12.051], [2.188, 9.663, 17.56], [8.945, 6.389, 15.422], [3.134, 7.42, 11.214], [0.01, 2.901, 11.73], [3.724, 5.419, 15.37], [3.636, 3.304, 16.645], [7.112, 7.673, 15.74], [6.77, 2.596, 15.364], [3.692, 4.468, 19.445], [5.584, 4.384, 17.308], [5.33, 3.645, 13.361], [2.071, 7.17, 17.568], [2.913, 4.976, 11.659], [9.512, 0.724, 15.297], [9.986, 2.535, 14.063], [3.599, 9.988, 14.844], [1.416, 0.842, 11.752], [8.873, 0.546, 18.633], [0.982, 6.086, 11.627]]}, "run_times": ["melt and quench of 2 cells with the learned potential PET-MAD, 64 runs (164 atoms): 1,978 to 8,835 s each on 4 vCPUs (AMD EPYC, Intel Xeon).", "r²SCAN relaxation, 127 runs (164 atoms): 495 to 2,556 s each on 16 vCPUs (AMD EPYC, Intel Xeon).", "HSE06 single point, 4 runs (164 atoms): 1,406 to 2,789 s each on 16 vCPUs (Intel Xeon)."]}